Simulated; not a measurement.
{"material": "amorphous Lu₀.₉Ca₀.₁O₁.₄₅ on 4H-SiC", "family": "amorphous insulators on GaN and silicon carbide", "design": {"channel": "4H-SiC", "host": "Lu", "guest": "Ca", "share": 0.1, "nitrogen": 0}, "what": "one cell of amorphous Lu₀.₉Ca₀.₁O₁.₄₅", "formula": "Ca4Lu36O58", "method": "Quenched from the melt with the learned potential PET-MAD, which also gave the vibrations, and relaxed with its cell in r²SCAN (our DFT code). The gap with vibrations is from one snapshot, so its difference from the gap at rest is noisy. A gap is at Γ. It passes over one filled level for every 20 anions, and up to as many empty ones that are spread over fewer than ten atoms. The optical permittivity is from r²SCAN in VASP.", "check_against_measurements": {"summary": "Barriers for holes were compared with 18 photoemission values from three groups, mostly of simple oxides on GaN. A change of insulator within one group's values was 0.63 eV off, against 1.03 eV for predicting no change, but among the metal oxides alone it was hardly better than predicting no change. Barriers for electrons failed the same check (1.6 eV off, no better than no change), and oxynitrides, the interface's own dipole and the other properties are unchecked.", "properties": {"barrier for holes": {"bar": "missed, with an error in a change of 0.63 eV, where 0.5 was allowed and predicting no change gives 1.03", "least_change_taken_as_resolved": "0.65 eV"}}, "failed": {"barrier for electrons": "an error in a change of 1.63 eV, against a bar of 0.50 and 1.60 for predicting no change"}}, "known_limit": "Against 12 measured cases on GaN and SiC, ten of this method's conduction edges were within about 0.8 eV, as often high as low. MgO's was about 3 eV too low, and that of an oxide of Al and Ti 1.5 eV too high. So a change in the barrier for electrons between insulators was no better than predicting none.", "caveats": ["By our own rule, a cell is partly crystallised if its cations' strongest Bragg peak is over half a perfect crystal's. Glassy ones have 0.15 to 0.4 of it, and some lie between.", "The hybrid's gaps of these glasses can miss those of real films by about 2 eV either way. Silica's is 9.9 eV against a measured 8.9 (Afanas'ev and Stesmans, 2000), and MgO's barriers on GaN are 2.3 eV for holes and 0.1 for electrons, against a measured 1.2 and 2.8 (Supardan and colleagues, 2019)."], "quench_ps": 14.4, "partly_crystallised": false, "density_g_cm3": 8.852, "optical_permittivity_zz": 3.687, "gap_ev": {"r2scan": 3.802, "hse06": 4.947, "dielectric_dependent_pbe0": 5.876, "dielectric_dependent_pbe0_with_vibrations": 5.59}, "cations": {"Ca": {"anions_around": 5.0, "median_bond_angstrom": 2.305}, "Lu": {"anions_around": 6.111, "median_bond_angstrom": 2.238}}, "largest_force_left_ev_angstrom": 0.052, "structure_from_learned_potential": {"lattice_angstrom": [[11.131, 0.0, 0.0], [0.0, 11.131, 0.0], [0.0, 0.0, 11.131]], "sites_fractional": [["O", 0.9439, 0.3244, 0.3744], ["Lu", 0.0492, 0.2542, 0.7003], ["O", 0.9499, 0.2421, 0.0234], ["O", 0.272, 0.4721, 0.2833], ["Lu", 0.4616, 0.9303, 0.2719], ["Lu", 0.9316, 0.1861, 0.2167], ["O", 0.0145, 0.1416, 0.5518], ["Lu", 0.0277, 0.9609, 0.5009], ["O", 0.3025, 0.8864, 0.1576], ["O", 0.5552, 0.5215, 0.4114], ["Lu", 0.7057, 0.4594, 0.2855], ["O", 0.0172, 0.0146, 0.15], ["Lu", 0.7868, 0.477, 0.7553], ["O", 0.9435, 0.8508, 0.6533], ["O", 0.1233, 0.389, 0.5593], ["Lu", 0.8863, 0.4266, 0.0358], ["Lu", 0.3456, 0.3027, 0.2335], ["Lu", 0.8047, 0.747, 0.5493], ["O", 0.588, 0.1903, 0.0479], ["Lu", 0.8318, 0.9735, 0.7577], ["O", 0.4298, 0.49, 0.8892], ["O", 0.1027, 0.8416, 0.9116], ["Lu", 0.1399, 0.2558, 0.0023], ["Ca", 0.4707, 0.6224, 0.1271], ["O", 0.8532, 0.8265, 0.8998], ["O", 0.3418, 0.2515, 0.4279], ["O", 0.2276, 0.0742, 0.9757], ["O", 0.6629, 0.5334, 0.0935], ["O", 0.8846, 0.071, 0.3727], ["Lu", 0.9728, 0.8604, 0.0577], ["Lu", 0.5172, 0.3483, 0.4914], ["O", 0.6591, 0.6261, 0.8074], ["Lu", 0.249, 0.5034, 0.4708], ["O", 0.9906, 0.0899, 0.8049], ["O", 0.1841, 0.0103, 0.3824], ["O", 0.4041, 0.1069, 0.1969], ["O", 0.4783, 0.2373, 0.8474], ["O", 0.5259, 0.3643, 0.2096], ["O", 0.6172, 0.027, 0.3355], ["Lu", 0.4145, 0.132, 0.9922], ["Lu", 0.5008, 0.699, 0.4544], ["Lu", 0.198, 0.0424, 0.1902], ["Ca", 0.2292, 0.773, 0.3251], ["O", 0.1902, 0.9154, 0.6171], ["O", 0.7467, 0.0943, 0.6157], ["O", 0.624, 0.3895, 0.6605], ["Lu", 0.3176, 0.0663, 0.5279], ["O", 0.0804, 0.5933, 0.3876], ["Lu", 0.9847, 0.7094, 0.7936], ["Lu", 0.5094, 0.5315, 0.7256], ["O", 0.8966, 0.6033, 0.6503], ["O", 0.3597, 0.8653, 0.827], ["O", 0.386, 0.4505, 0.6015], ["O", 0.1461, 0.2294, 0.2073], ["O", 0.6635, 0.8155, 0.4302], ["O", 0.4721, 0.708, 0.6622], ["O", 0.0951, 0.4455, 0.0268], ["Lu", 0.7819, 0.9316, 0.2917], ["Lu", 0.2356, 0.5067, 0.9021], ["O", 0.9247, 0.5221, 0.1882], ["O", 0.7301, 0.342, 0.8967], ["O", 0.1765, 0.6416, 0.7771], ["Ca", 0.3374, 0.2936, 0.7212], ["O", 0.429, 0.9222, 0.4632], ["O", 0.6825, 0.8639, 0.6712], ["Lu", 0.5547, 0.3751, 0.0017], ["O", 0.3013, 0.6842, 0.4915], ["Lu", 0.9577, 0.4792, 0.4995], ["Lu", 0.8369, 0.2136, 0.4957], ["O", 0.1715, 0.3375, 0.8284], ["Lu", 0.2722, 0.8037, 0.991], ["O", 0.5558, 0.7664, 0.9962], ["O", 0.7756, 0.3102, 0.166], ["O", 0.2742, 0.6245, 0.0534], ["Lu", 0.6072, 0.9844, 0.5297], ["O", 0.8855, 0.5698, 0.903], ["Lu", 0.5545, 0.8072, 0.8067], ["O", 0.7768, 0.07, 0.1537], ["Lu", 0.16, 0.0017, 0.7997], ["O", 0.6783, 0.2899, 0.3996], ["O", 0.8848, 0.3474, 0.6427], ["O", 0.4972, 0.1435, 0.599], ["O", 0.0784, 0.7407, 0.1743], ["O", 0.8191, 0.786, 0.1579], ["Lu", 0.627, 0.2035, 0.7371], ["Lu", 0.9245, 0.6801, 0.2892], ["Lu", 0.7695, 0.1668, 0.9901], ["Lu", 0.1297, 0.5479, 0.1791], ["O", 0.8105, 0.5826, 0.413], ["Ca", 0.1263, 0.2428, 0.4162], ["O", 0.2259, 0.1415, 0.6821], ["O", 0.9139, 0.8309, 0.4096], ["O", 0.4429, 0.741, 0.2813], ["Lu", 0.7335, 0.6883, 0.9941], ["Lu", 0.6288, 0.1906, 0.2332], ["O", 0.3374, 0.3009, 0.0388], ["Lu", 0.2842, 0.7593, 0.668], ["O", 0.6928, 0.0622, 0.8548]]}, "structure_after_r2scan": {"lattice_angstrom": [[10.998, -0.243, 0.103], [-0.243, 11.274, 0.161], [0.103, 0.161, 11.184]], "sites_fractional": [["O", 0.943, 0.3306, 0.369], ["Lu", 0.0552, 0.259, 0.6919], ["O", 0.9503, 0.2393, 0.025], ["O", 0.2551, 0.456, 0.2876], ["Lu", 0.4275, 0.9448, 0.2982], ["Lu", 0.9277, 0.1854, 0.2179], ["O", 0.0311, 0.1476, 0.5379], ["Lu", 0.0324, 0.9655, 0.4965], ["O", 0.3328, 0.9233, 0.1145], ["O", 0.5394, 0.5228, 0.4038], ["Lu", 0.7076, 0.4544, 0.2787], ["O", 0.0012, 0.0038, 0.1577], ["Lu", 0.7905, 0.4733, 0.7553], ["O", 0.945, 0.8559, 0.6479], ["O", 0.1203, 0.399, 0.554], ["Lu", 0.89, 0.4237, 0.0344], ["Lu", 0.3462, 0.3004, 0.2321], ["Lu", 0.8084, 0.7473, 0.5495], ["O", 0.586, 0.1893, 0.0539], ["Lu", 0.8317, 0.9735, 0.757], ["O", 0.4206, 0.4724, 0.875], ["O", 0.1078, 0.8456, 0.9095], ["Lu", 0.1426, 0.2597, 0.0021], ["Ca", 0.4732, 0.6304, 0.1408], ["O", 0.8565, 0.8222, 0.8944], ["O", 0.341, 0.25, 0.4291], ["O", 0.2156, 0.0856, 0.9717], ["O", 0.6582, 0.5281, 0.0918], ["O", 0.8776, 0.0684, 0.3783], ["Lu", 0.9723, 0.8576, 0.0535], ["Lu", 0.515, 0.3416, 0.4957], ["O", 0.6652, 0.6191, 0.8027], ["Lu", 0.2619, 0.5014, 0.4731], ["O", 0.9881, 0.0933, 0.7966], ["O", 0.2071, 0.9756, 0.368], ["O", 0.4057, 0.1182, 0.2138], ["O", 0.4807, 0.2087, 0.8533], ["O", 0.5279, 0.3612, 0.2114], ["O", 0.6046, 0.0166, 0.3392], ["Lu", 0.4123, 0.1106, 0.0083], ["Lu", 0.4998, 0.6991, 0.4511], ["Lu", 0.1864, 0.0337, 0.1826], ["Ca", 0.2054, 0.7668, 0.3455], ["O", 0.1888, 0.9302, 0.6222], ["O", 0.7475, 0.0943, 0.6196], ["O", 0.6238, 0.3874, 0.6644], ["Lu", 0.3214, 0.0811, 0.5411], ["O", 0.0792, 0.5994, 0.3784], ["Lu", 0.9892, 0.714, 0.7883], ["Lu", 0.5117, 0.5299, 0.7193], ["O", 0.9035, 0.6048, 0.6453], ["O", 0.3758, 0.866, 0.8224], ["O", 0.386, 0.4394, 0.6046], ["O", 0.1422, 0.2148, 0.2062], ["O", 0.6652, 0.8133, 0.434], ["O", 0.4777, 0.7047, 0.6576], ["O", 0.0973, 0.446, 0.0324], ["Lu", 0.7784, 0.9287, 0.2891], ["Lu", 0.2316, 0.5174, 0.8976], ["O", 0.9178, 0.5296, 0.1812], ["O", 0.7329, 0.3406, 0.8993], ["O", 0.1832, 0.6578, 0.778], ["Ca", 0.3449, 0.2996, 0.7551], ["O", 0.4237, 0.9198, 0.5001], ["O", 0.6891, 0.8616, 0.6691], ["Lu", 0.5478, 0.3688, 0.0042], ["O", 0.2972, 0.6821, 0.4991], ["Lu", 0.9557, 0.4837, 0.495], ["Lu", 0.8383, 0.2141, 0.4939], ["O", 0.1625, 0.3488, 0.828], ["Lu", 0.2804, 0.8031, 0.9836], ["O", 0.5594, 0.7495, 0.99], ["O", 0.7774, 0.3097, 0.1688], ["O", 0.2825, 0.6244, 0.0525], ["Lu", 0.6087, 0.9806, 0.5331], ["O", 0.8917, 0.5688, 0.8987], ["Lu", 0.5608, 0.799, 0.8047], ["O", 0.7677, 0.0725, 0.1598], ["Lu", 0.1544, 0.0111, 0.8016], ["O", 0.6774, 0.288, 0.4019], ["O", 0.8839, 0.3444, 0.6395], ["O", 0.5023, 0.1488, 0.5957], ["O", 0.0864, 0.7477, 0.1677], ["O", 0.8142, 0.7832, 0.155], ["Lu", 0.6298, 0.2, 0.7384], ["Lu", 0.9198, 0.6822, 0.2844], ["Lu", 0.7658, 0.1642, 0.9912], ["Lu", 0.1305, 0.5518, 0.1795], ["O", 0.8063, 0.5817, 0.4115], ["Ca", 0.1288, 0.2674, 0.4044], ["O", 0.2309, 0.1554, 0.6895], ["O", 0.9215, 0.8307, 0.4042], ["O", 0.4209, 0.7554, 0.2873], ["Lu", 0.7359, 0.6783, 0.9888], ["Lu", 0.6207, 0.1853, 0.2392], ["O", 0.3448, 0.2928, 0.0399], ["Lu", 0.2959, 0.7797, 0.661], ["O", 0.6958, 0.0568, 0.8579]]}, "run_times": ["r²SCAN and HSE06 on the channel's crystal in our DFT code (8 atoms): 8 s on 16 vCPUs (Intel Xeon).", "melt, quench and vibrations of the glass with PET-MAD, 6 runs (98 atoms): 849 to 3,425 s each on 4 vCPUs (AMD EPYC, Intel Xeon).", "r²SCAN relaxation of the glass in our DFT code, 6 runs (98 atoms): 200 to 2,115 s each on 16 vCPUs (AMD EPYC, Intel Xeon).", "levels of the glass in our DFT code, once with HSE06 and twice with dielectric-dependent PBE0, 6 runs (98 atoms): 679 to 1,018 s each on 16 vCPUs (AMD EPYC, Intel Xeon).", "melt and quench of the insulator on the channel with PET-MAD, 10 runs (273 atoms): 646 to 12,651 s each on 16 vCPUs (AMD EPYC, Intel Xeon).", "r²SCAN relaxation of the stack in our DFT code, 10 runs (369 atoms): 258 to 908 s each on 16 vCPUs (AMD EPYC, Intel Xeon)."]}